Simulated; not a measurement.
{"title": "Selective deposition: the packing of a layer of triazole [1,2,4-triazole] on amorphous Si₃N₄ with 4.3 NH₂ and 4.3 NH per nm²", "series": [{"series": "Selective deposition: a layer of triazole [1,2,4-triazole] on each surface", "what_changes": "the surface"}, {"series": "Selective deposition: a layer of each inhibitor on amorphous Si₃N₄ with 4.3 NH₂ and 4.3 NH per nm²", "what_changes": "the inhibitor"}], "layer": "a layer of C₂H₂N₃ from triazole, held by N–Si bonds, in place of some of the face's NH₂", "equation": "triazole + NH₂* → C₂H₂N₃* + NH₃", "notation": "A star marks what is bound to the surface.", "method": {"slab": "The slab was cut from a glass that learned NEP potentials quenched from the melt, and that r²SCAN+rVV10 relaxed to zero stress. Its lower part is held, and the cut bonds there are capped with H. The learned PET-MAD-S 1.6 annealed both the glass and the slab's top, and r²SCAN+rVV10 then chose among several forms. For this record DFT relaxed all but the 39 held atoms of the slab's 105 (Si₃₁N₄₆H₂₈), in a periodic cell of 10.73 by 10.87 Å at 87° (1.16 nm²) that is 27.5 Å high.", "dft": "Plane-wave PAW DFT, with a cutoff of 510 eV (around which the plane waves fade out), the Γ point alone, Gaussian smearing of 0.01 eV and a dipole correction. Each gas is one molecule in a box, at the same cutoff. Structures were converged on r²SCAN+rVV10's own forces, nearly always to 0.04 eV/Å, and to 0.1 unless a doubt says otherwise, by our optimiser, in which a learned potential only chooses the next point. Each energy is then a single point with a search for lower electronic states, magnetic ones included. The values in HSE06-D3(BJ), optB88-vdW, rev-vdW-DF2 and ωB97M-V are such single points on r²SCAN+rVV10's structures, and not those methods' own minima or saddles.", "form": "Its form is the product of a first reaction on the clean face: condensation of its N–H with the face's N–H group.", "search": "Molecules were added one at a time, from 405 starts in all, which the potential PET-MAD (PET-MAD-S 1.6, learned from r²SCAN without spin), with D3(BJ) added, relaxed and ranked. In that search each took the lowest site that was left, and the earlier ones kept theirs, though DFT may have preferred other sites at each coverage. The best were also annealed from 450 K with a second learned potential. At each listed coverage DFT took a few steps from the best few of each search, and relaxed the lowest. A lower packing may exist."}, "known_errors": ["This method's transition states missed our check against measurements: r²SCAN+rVV10 put 18 of 19, mostly of small molecules on silicon and metals, lower against the gas than experiments do, and was off by 0.38 eV on average (76% of their mean size, or 3.7 decades in a rate at 250 °C), and rev-vdW-DF2 by 0.30 eV (59%). A second check judged r²SCAN+rVV10's mean errors by pass marks that we fixed beforehand. Its measurements are mostly of small molecules, and its desorptions mostly of weakly bound ones, near 200 K. The 55 free-energy barriers to desorption from metals were 22% off, mostly too high, which passes, but is no better than guessing one value for all (rev-vdW-DF2 was 30% off, mostly too low, and misses). Without Au and Ag r²SCAN+rVV10's error is 32%, which would miss. The 31 on bare oxides and graphite were 18% off, which passes (rev-vdW-DF2 was 29% off, and misses). The 20 prefactors of desorption were 1.5 decades off, mostly too high, which only just passes, but is no better than guessing one value for all. The 16 free-energy barriers to a first reaction on metals were 26% off, mostly too low, which misses (rev-vdW-DF2 was 26% off, mostly too low, and misses). The 14 free-energy barriers to a layer's decomposition on metals were 51% off, mostly too high, which misses, and is no better than guessing one value for all (rev-vdW-DF2 was 50% off, and misses). The worst was four times too high, in a perfect layer that left its fragments no free site, and 3 more layers gave no value. The 10 chances that a precursor reacts at a collision were 4.2 decades off, too high in 8, which misses, and is no better than guessing one value for all (rev-vdW-DF2 was 4.0 decades off, too high in 8, and misses). About half of those references are our estimates from the dose that saturates a face, whereas the calculation is for its best site. The 12 chances that H₂ or CH₄ reacts at a collision with a metal were 1.6 decades off, too high in 12, which passes (rev-vdW-DF2 was 1.0 decades off, too high in 10, and passes). The 43 full layers' densities were 27% off, which misses. On metals the outcome was right for 42 of 43 molecules that react on heating, and 18 of 27 that leave whole, which misses. Another 5 of its slowest cases hadn't ended. No rate was checked for a precursor of Mo, Ru or Hf, on a native oxide, or for any precursor on a layer.", "Of 30 random early layers that were searched again, twice as hard and from another seed, 28 (nine on conductors) were compared in r²SCAN+rVV10, as the other two had since been given another form. The full layer's count changed in 10 (36%), by one molecule in seven and by two in three, so its density is rough. At the same coverage the mean energy of adding moved by 0.05 eV on average (4% of its mean size), either way. The first molecule's moved by over 0.1 eV in five, and by 0.69 eV (32%) at most.", "This is one patch of 1.2 nm² of one glass, whose sites differ from each other and from other patches'. Its top has tetrahedra that share an edge, which may be unusually reactive.", "Every molecule takes one form, that of the first on the clean face, and counts only if it lies about as close to the face as that. Later reactions, such as further bonds to the face or cross-links, are left out, as are the barriers to adding each molecule. The cell holds a whole number of molecules, so the density comes in steps of 0.86 per nm². A real layer has disorder and gaps that so small a cell can't show.", "Energies are electronic ones, extrapolated to no smearing, with no zero-point, thermal or entropy terms and no spin–orbit coupling. They hold for this slab and coverage, and the slab's size wasn't varied for this case.", "These are calculated steps on ideal slabs, and no forecast of whether or where a film grows, even where the methods agree. A rule that we built on such steps called 22 of 50 published cases of selective deposition rightly (44%), where always saying “no selectivity” gets 25.", "The Si₃N₄ slab isn't in its lowest form. The values here count from the slab as it was prepared, unless they say otherwise."], "coverages": {"about": "An energy of adding is the equation's, for each molecule that was added since the row before, and is negative where that is favourable. Heights are those of each molecule's top atom above the clean face's four highest heavy atoms. The hidden share and the widest opening (a circle's diameter) are of the molecules' van der Waals spheres, seen from straight above. The spacing is the mean distance to the nearest molecule's foot. Charges are Bader's, for each molecule's largest fragment. All but the energies are r²SCAN+rVV10's.", "in_order": [{"molecules": 0, "per_nm2": 0.0, "protons_on_the_face": {"N–H": 15}, "dipole_e_Å": 0.48, "levels_from_the_vacuum_eV": {"highest_filled": -4.53, "lowest_empty": -0.76}}, {"molecules": 1, "per_nm2": 0.9, "energy_of_adding_eV": {"r²SCAN+rVV10": -0.49, "rev-vdW-DF2": -0.49, "optB88-vdW": -0.57, "HSE06-D3(BJ)": -0.56, "ωB97M-V": -0.54}, "bonds_to_the_face": {"N–Si": {"for_each_molecule": 1.0, "mean_Å": 1.82}}, "hydrogen_bonds": {"the face's N–H to its N": {"for_each_molecule": 1.0, "mean_Å": 2.0}}, "heights_Å": [2.7], "spacing_Å": 10.7, "hidden_share": 0.16, "widest_opening_Å": 10.0, "charge_e": -0.85, "protons_on_the_face": {"N–H": 13}, "dipole_e_Å": 0.12, "levels_from_the_vacuum_eV": {"highest_filled": -5.08, "lowest_empty": -1.13}}, {"molecules": 2, "per_nm2": 1.7, "bonds_to_the_face": {"N–Si": {"for_each_molecule": 1.0, "mean_Å": 1.8}}, "hydrogen_bonds": {"the face's N–H to its N": {"for_each_molecule": 0.5, "mean_Å": 2.02}}, "heights_Å": [2.0, 2.6], "spacing_Å": 5.8, "hidden_share": 0.33, "widest_opening_Å": 6.4, "charge_e": -0.85, "protons_on_the_face": {"N–H": 11}, "dipole_e_Å": -0.25, "levels_from_the_vacuum_eV": {"highest_filled": -5.69, "lowest_empty": -1.64}}, {"molecules": 3, "per_nm2": 2.6, "bonds_to_the_face": {"N–Si": {"for_each_molecule": 1.0, "mean_Å": 1.78}}, "hydrogen_bonds": {"the face's N–H to its N": {"for_each_molecule": 0.3, "mean_Å": 2.02}}, "heights_Å": [2.0, 2.5, 3.6], "spacing_Å": 4.2, "hidden_share": 0.47, "widest_opening_Å": 5.5, "charge_e": -0.84, "protons_on_the_face": {"N–H": 9}, "dipole_e_Å": -0.7, "levels_from_the_vacuum_eV": {"highest_filled": -6.37, "lowest_empty": -2.22}}, {"molecules": 4, "per_nm2": 3.4, "is": "the full layer", "bonds_to_the_face": {"N–Si": {"for_each_molecule": 1.0, "mean_Å": 1.78}}, "hydrogen_bonds": {"the face's N–H to its N": {"for_each_molecule": 1.2, "mean_Å": 2.07}}, "heights_Å": [2.1, 2.5, 2.6, 3.6], "spacing_Å": 4.3, "hidden_share": 0.63, "widest_opening_Å": 3.5, "charge_e": -0.82, "protons_on_the_face": {"N–H": 7}, "dipole_e_Å": -0.9, "levels_from_the_vacuum_eV": {"highest_filled": -6.67, "lowest_empty": -2.62}}, {"molecules": 5, "per_nm2": 4.3, "is": "one more than the full layer", "bonds_to_the_face": {"N–Si": {"for_each_molecule": 1.0, "mean_Å": 1.78}}, "hydrogen_bonds": {"the face's N–H to its N": {"for_each_molecule": 1.0, "mean_Å": 2.06}}, "heights_Å": [1.7, 2.0, 2.4, 2.5, 3.3], "spacing_Å": 3.5, "hidden_share": 0.77, "widest_opening_Å": 3.0, "charge_e": -0.82, "protons_on_the_face": {"N–H": 5}, "dipole_e_Å": -1.1, "levels_from_the_vacuum_eV": {"highest_filled": -6.97, "lowest_empty": -3.16}}]}, "full_layer": {"criterion": "By our own criterion the layer is full once further molecules would each gain over 0.6 eV less than the first, on average. That includes 0.1 eV, as its first molecule lies deeper than in the separate calculation on the clean face. The rest is the least limit that we use.", "molecules": 4, "per_nm2": 3.4, "count_by_each_method_among_the_listed_coverages": {"r²SCAN+rVV10": 4, "rev-vdW-DF2": 4, "optB88-vdW": 4, "HSE06-D3(BJ)": 4, "ωB97M-V": 5}}, "values": [{"quantity": "the energy of adding the first molecule", "eV": {"r²SCAN+rVV10": -0.49, "rev-vdW-DF2": -0.49, "optB88-vdW": -0.57, "HSE06-D3(BJ)": -0.56, "ωB97M-V": -0.54}, "agreement": "The slab's 5 methods with dispersion agree on the sign, and span 0.08 eV, or 16% of r²SCAN+rVV10's value."}, {"quantity": "the mean energy of adding a molecule, up to the full layer", "eV": {"r²SCAN+rVV10": -0.24, "rev-vdW-DF2": -0.23, "optB88-vdW": -0.31, "HSE06-D3(BJ)": -0.26, "ωB97M-V": -0.28}, "agreement": "The slab's 5 methods with dispersion agree on the sign, and span 0.08 eV, or 33% of r²SCAN+rVV10's value."}], "structure": {"about": "The full layer as r²SCAN+rVV10 relaxed it, in Å, without the hydrogens on carbon. The vacuum lies along +z.", "cell_in_the_plane": [[10.73, 0.0], [0.59, 10.85]], "molecules": ["C 0.87 5.75 15.82; N 2.19 6.09 15.75; C 2.53 5.63 14.56; N 1.48 5.06 13.93; N 0.40 5.14 14.76", "C 6.45 8.37 15.93; N 6.09 7.07 15.93; C 6.55 6.64 14.77; N 7.16 7.63 14.08; N 7.10 8.77 14.84", "C 1.17 2.25 16.88; N -0.01 1.56 16.89; C -0.17 1.26 15.62; N 0.83 1.75 14.86; N 1.73 2.39 15.69", "C 5.27 3.62 15.64; N 5.76 2.54 16.29; C 6.31 1.84 15.32; N 6.19 2.47 14.12; N 5.50 3.63 14.34"], "atoms_of_the_face_that_they_are_bonded_to": "Si 6.44 1.69 12.51; Si 1.44 4.25 12.33; Si 7.96 7.53 12.49; Si 1.29 1.40 13.21"}, "notes_on_the_results": {"doubts": ["By r²SCAN+rVV10 this form wouldn't be taken up in 100 s at 100 Pa and then stay for a second, between 100 and 300 °C, so the layer may not form."]}, "run_times": ["search for a layer's packing with the learned potential PET-MAD and D3(BJ), 6 runs (112 to 147 atoms): 2 to 453 s each on 32 vCPUs (AMD EPYC).", "r²SCAN+rVV10 relaxation, with the learned potential PET-MAD choosing the steps, 3 runs (105 to 117 atoms): 20 to 198 s each on 16 vCPUs (AMD EPYC, Intel Xeon).", "r²SCAN+rVV10 single point, with a search for lower electronic states, 8 runs (105 to 125 atoms): 35 to 57 s each on 16 vCPUs (AMD EPYC, Intel Xeon).", "anneals by molecular dynamics, and relaxations with a learned potential, and not DFT, 5 runs (109 to 125 atoms): 49 to 92 s each on one shared H100.", "r²SCAN+rVV10 start of a relaxation, with the learned potential PET-MAD choosing the steps, 25 runs (109 to 125 atoms): 22 to 208 s each on 16 vCPUs (AMD EPYC, Intel Xeon).", "r²SCAN+rVV10 relaxation of a molecule in the DFT code, with the learned potential PET-MAD choosing the steps, 2 runs (4 to 8 atoms): 52 to 347 s each on 8 vCPUs (Intel Xeon).", "r²SCAN+rVV10 single point of a molecule in the DFT code, with a search for lower electronic states, 2 runs (4 to 8 atoms): 22 to 307 s each on 8 vCPUs (AMD EPYC, Intel Xeon).", "search for a layer's weakest molecule with the learned potential PET-MAD and D3(BJ) (133 atoms): 55 s on 16 vCPUs (AMD EPYC).", "rev-vdW-DF2 single point, with a search for lower electronic states, 7 runs (105 to 125 atoms): 30 to 118 s each on 16 vCPUs (AMD EPYC, Intel Xeon).", "optB88-vdW single point, with a search for lower electronic states, 7 runs (105 to 125 atoms): 30 to 75 s each on 16 vCPUs (AMD EPYC, Intel Xeon).", "HSE06-D3(BJ) single point, with a search for lower electronic states (105 atoms): 11 s on one H200.", "ωB97M-V single point, with a search for lower electronic states (105 atoms): 19 s on one H200.", "HSE06-D3(BJ) single point, with a search for lower electronic states, 6 runs (109 to 125 atoms): 102 to 301 s each on 16 vCPUs (AMD EPYC, Intel Xeon).", "ωB97M-V single point, with a search for lower electronic states, 6 runs (109 to 125 atoms): 366 to 1,579 s each on 16 vCPUs (AMD EPYC, Intel Xeon).", "rev-vdW-DF2 single point of a molecule in the DFT code, with a search for lower electronic states, 2 runs (4 to 8 atoms): 13 to 62 s each on 8 vCPUs (AMD EPYC, Intel Xeon).", "optB88-vdW single point of a molecule in the DFT code, with a search for lower electronic states, 2 runs (4 to 8 atoms): 12 to 53 s each on 8 vCPUs (AMD EPYC, Intel Xeon).", "HSE06-D3(BJ) single point of a molecule in the DFT code, with a search for lower electronic states, 2 runs (4 to 8 atoms): 13 to 25 s each on 8 vCPUs (AMD EPYC).", "ωB97M-V single point of a molecule in the DFT code, with a search for lower electronic states, 2 runs (4 to 8 atoms): 41 to 52 s each on 8 vCPUs (AMD EPYC)."]}